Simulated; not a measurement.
{"formula": "Zr6Co5Ru", "space_group": "Cmmm", "property": "electric field gradients and quadrupole couplings", "method": {"name": "r²SCAN", "program": "dft", "known_error": "In our tests on 74 crystals, none a known magnet or with a U, 83 quadrupole couplings lay typically 10% from the measured ones, but small ones can be far off, and in four salts with nearly degenerate d orbitals Fe's Mössbauer splittings were mostly 1.6 to 3 times too large."}, "notes": ["The gradients are those of the magnetic state, whose order, uneven filling of the orbitals or slight distortion can give a site a gradient or an asymmetry that the structure's symmetry forbids.", "The remaining notes are on the crystal's structure and ground state.", "r²SCAN puts the magnetic metals Cr, Fe and Co too low in energy beside many of their compounds, so one that has been made can seem unstable, most of all where that element is among its competing phases.", "r²SCAN can give a metal moments that are too large, or that the real one lacks, and can choose the wrong order."], "caution": "Some of these results are doubtful; see the notes after them.", "structure": {"cell": {"a": 4.554, "b": 13.683, "c": 6.425}, "sites": [["Zr", "4k", 0, 0, 0.248], ["Zr", "8n", 0, 0.3325, 0.2491], ["Co", "2b", 0.5, 0, 0], ["Co", "4i", 0, 0.1656, 0], ["Co", "4j", 0, 0.1671, 0.5], ["Ru", "2c", 0.5, 0, 0.5]], "relaxed_in": "r²SCAN", "starting_structure": "a calculated one from the Alexandria database"}, "values": {"sites": null}, "ground_state": {"method": "r²SCAN", "program": "dft", "energy_above_hull_meV_per_atom": 7, "magnetic_order": "ferromagnetic"}, "notes_on_the_results": {"notes": ["The gradients are for atoms at rest. Vzz is the tensor's principal value of largest size, in 10²¹ V/m², and η its asymmetry. C_Q is the size of eQVzz/h, for ⁵⁹Co, which has spin 7/2 and Q = +420 mb (Stone, IAEA, INDC(NDS)-0833, 2021). A site's number counts its element's sites in the structure's order. None is given as a value, since a gradient at Co didn't settle.", "The gradient at Co1 didn't settle, since its Vzz of about +0.20 changes by 0.08 on a coarser mesh of k-points.", "The gradient at Co2 didn't settle, since its Vzz of about −0.25 changes by 0.11 on a coarser mesh of k-points.", "The gradient at Co3 didn't settle, since its Vzz of about +0.05 changes by 0.07 on a coarser mesh of k-points.", "Vzz at other sites: Zr1 −1.24 (with η = 0.82, so of unsure sign), Zr2 −1.01, Ru −1.06.", "At another element's site that isn't called unsure, a coarser mesh of k-points may change the gradient by up to a quarter, or by 0.04 × 10²¹ V/m² where it is small."]}, "run_times": {"this_property": ["r²SCAN single point with electric field gradients, 2 runs (12 atoms, spin-polarised): 48 s (432 k-points) and 2.2 min (960 k-points) on 16 vCPUs."]}}